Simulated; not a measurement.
{"formula": "EuB2Se4", "space_group": "I422", "property": "magnetocrystalline anisotropy and orbital moments", "method": {"name": "r²SCAN with spin–orbit coupling, by second variation with a local stand-in for r²SCAN's exchange–correlation kernel in the spins' response", "program": "dft", "known_error": "On insulators of Gd and Eu in our tests, the results that passed our checks missed the measured anisotropy by up to 0.4 meV for each such atom."}, "notes": ["These values belong to the calculated collinear order, which may well not be the real one, and another order would have others.", "The finest k-mesh has 2,744 points, with 93 empty bands and a smearing of 0.1 eV.", "The remaining notes are on the crystal's structure and ground state.", "r²SCAN can make the volume of a compound of divalent Eu 5% too small.", "r²SCAN puts europium's filled 4f states too high, so the real gap may be much wider than r²SCAN's.", "r²SCAN can choose the wrong magnetic order, or give one to a crystal that really has none."], "caution": "Some of these results are doubtful; see the notes after them.", "structure": {"cell": {"a": 7.48, "c": 5.531}, "sites": [["Eu", "2a", 0, 0, 0], ["B", "4c", 0, 0.5, 0], ["Se", "8j", 0.1462, 0.6462, 0.25]], "relaxed_in": "r²SCAN", "starting_structure": "a calculated one, made by putting other elements into a structure from the Materials Project or the Crystallography Open Database and relaxing it with the learned potential PET-OMat"}, "values": {"anisotropy_constant_MJ_per_m3": null}, "ground_state": {"method": "r²SCAN", "program": "dft", "energy_above_hull_meV_per_atom": 36, "magnetic_order": "ferromagnetic", "kind_of_order_is_decided_in_this_method": false}, "notes_on_the_results": {"notes": ["None of the figures below is given as a value, since it is an oxide, a chalcogenide or a halide of Eu with under 0.5 eV of gap in r²SCAN, which is often false, as semilocal functionals put Eu's filled f levels too high, and then spoils the anisotropy.", "Spin–orbit coupling is added to the collinear state by second variation. In r²SCAN the spin moments within atomic spheres are Eu 6.91 μB. The net spin moment gives μ₀M = 0.53 T. Without spin–orbit coupling, and on a rough k-mesh, the gap is about 0.2 eV.", "The easy axis comes out as c. Spins at right angles to it, along a, cost 0.226 meV per magnetic atom more, so K = 0.234 MJ/m³, to within about 0.013 from the k-points and their smearing. Within the plane, a is easier than [110] by 0.048 meV per magnetic atom.", "Orbital moments within atomic spheres, in second variation, with the spins along c and then along a, and positive where parallel to the atom's spin: Eu −0.071 and −0.069 μB.", "Nor is the anisotropy settled, since in the self-consistent runs with spin–orbit coupling it has next to no gap.", "The remaining notes are on the crystal's structure and ground state.", "The magnetic order is undecided, since the lowest states are too close to rank with confidence.", "The gap depends on the order: in r²SCAN and on the same k-points, another state, with opposed spins and no net moment, has a gap of 0.21 eV."]}, "run_times": {"this_property": ["r²SCAN single point with force-theorem magnetic anisotropy (7 atoms, 7×7×7 k-mesh, spin-polarised): 2.7 min on 4 vCPUs (Intel Xeon).", "r²SCAN single point with force-theorem magnetic anisotropy (7 atoms, 7×7×7 k-mesh, 14×14×14 k-mesh for the non-self-consistent bands, spin-polarised): 2.6 min on 16 vCPUs (Intel Xeon).", "pymatgen, Ewald sums of magnetic dipoles: 1 s on 4 vCPUs (AMD EPYC).", "r²SCAN+SOC single point (7 atoms, 14×14×14 k-mesh): 6.9 min on 16 vCPUs (Intel Xeon).", "Together these used 2.7 vCPU-hours."]}}